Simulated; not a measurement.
{"formula": "Rb2HgCdSb2", "space_group": "P-6m2", "property": "relaxed structure and formation energy", "method": {"name": "r²SCAN+rVV10", "program": "our DFT code"}, "notes": ["A learned potential took the relaxation's first steps, and DFT finished it. No distortion of lower symmetry was looked for, except any that an order of spins or orbitals brings, so the crystal may be unstable against one.", "The values with spin–orbit coupling rest on a further run, with no atom moved. All the others leave it out. In our tests on six compounds, our DFT code and VASP differed by 0.01 eV per atom on average in the coupling's effect on the formation energy.", "The hull is built from a list of measured and predicted phases of these elements, in the same method. Most of those were relaxed by a learned potential and then loosely by DFT, which in a few left the potential's cell as it was.", "A label such as Sb1 counts that element's sites, in the structure's order.", "Our list of phases has no other structure of this formula, so none was compared.", "Its two gaps alone don't show whether spin–orbit coupling has inverted the bands."], "caution": "Some of these results are doubtful; see the notes after them.", "values": {"formation_energy_eV_per_atom": -0.475, "energy_above_hull_meV_per_atom": 6, "cohesive_energy_eV_per_atom": 2.03, "band_gap_eV": 0.0, "states_at_fermi_level_per_eV_per_atom": 0.017, "unenhanced_sommerfeld_coefficient_mJ_per_K2_per_mol_of_atoms": 0.04, "density_g_per_cm3": 5.56, "volume_Å3_per_atom": 36.21, "magnetic_order": "none", "formation_energy_with_spin_orbit_eV_per_atom": -0.49, "band_gap_with_spin_orbit_eV": 0.23, "dimensions_of_bonding": 3, "is_polar": false, "nearest_neighbours_Å": {"Cd–Sb": 2.79, "Hg–Sb": 2.79, "Rb–Hg": 3.86}, "neighbours": {"Rb": "3 Hg at 3.86 Å, 6 Sb (3 at 3.86 and 3 at 3.88 Å) and 3 Cd at 3.88 Å", "Hg": "3 Sb at 2.79 Å and 6 Rb at 3.86 Å", "Cd": "3 Sb at 2.79 Å and 6 Rb at 3.88 Å", "Sb1": "3 Cd at 2.79 Å and 6 Rb at 3.88 Å", "Sb2": "3 Hg at 2.79 Å and 6 Rb at 3.86 Å"}, "lowest_mixture_of_other_formulas": [{"formula": "RbCdSb", "space_group": "P4/nmm", "share_of_atoms": 0.5, "formation_energy_eV_per_atom": -0.508, "structure_is_by_analogy": true}, {"formula": "RbHgSb", "space_group": "P6_3/mmc", "share_of_atoms": 0.5, "formation_energy_eV_per_atom": -0.456, "structure_is_by_analogy": true}], "energy_above_that_mixture_meV_per_atom": 6}, "structure": {"cell": {"a": 4.835, "c": 10.729}, "sites": [["Rb", "2g", 0, 0, 0.2486], ["Hg", "1c", "1/3", "2/3", 0], ["Cd", "1f", "2/3", "1/3", 0.5], ["Sb", "1d", "1/3", "2/3", 0.5], ["Sb", "1e", "2/3", "1/3", 0]], "relaxed_in": "r²SCAN+rVV10", "before_relaxation": {"source": "a calculated one from the Open Quantum Materials Database", "space_group": "P-6m2", "cell": {"a": 4.897, "c": 11.136}, "sites": [["Rb", "2g", 0, 0, 0.2499], ["Hg", "1c", "1/3", "2/3", 0], ["Cd", "1f", "2/3", "1/3", 0.5], ["Sb", "1d", "1/3", "2/3", 0.5], ["Sb", "1e", "2/3", "1/3", 0]]}}, "notes_on_the_results": {"notes": ["The states at the Fermi level are averaged over about 0.1 eV. The mesh of k-points doesn't resolve so few, so they and the Sommerfeld coefficient are only rough.", "The formation energy is relative to bcc Rb, solid Hg, hcp Cd and rhombohedral Sb.", "No lower state came from starting with parallel spins.", "It has no gap, as the valence and conduction bands overlap, by at least 0.04 eV.", "Its bands, in r²SCAN+rVV10, touch or overlap only slightly, and that functional can close a real gap."], "on_the_method": {"known_error": "On compounds with a large volume per atom in our tests, it missed measured formation enthalpies by 0.06 eV per atom and volumes by 1.7% on average. Its competing phases and elements may have used any of our builds. Put on one zero, their energies agreed within 0.13 meV per atom in nine of ten, but about one magnetic run in fifty ended in another state."}}, "run_times": {"relaxation_and_ground_state": ["The learned potential PET-MAD, first guess at the structure, which DFT may not use (6 atoms): 10 s on 4 vCPUs (Intel Xeon).", "Our DFT code, r²SCAN+rVV10 single point, 4 runs (6 atoms): from 11 s (256 k-points, light settings) to 20 s (256 k-points, spin-polarised, light settings) on 4 vCPUs (Intel Xeon), summing to 65 s.", "Our DFT code, r²SCAN+rVV10 relaxation, 2 runs (6 atoms): 13 s (256 k-points, 6 steps) and 23 s (500 k-points, 4 steps) on 16 vCPUs (Intel Xeon).", "Our DFT code, r²SCAN+rVV10 single point with band energies, 2 runs (6 atoms, 256 k-points): 15 s (bands at 300 k-points) and 16 s (bands at 104 k-points) on 16 vCPUs (Intel Xeon).", "Our DFT code, r²SCAN+rVV10 single point with band energies (6 atoms, 256 k-points, bands at 6 k-points): 14 s on 4 vCPUs (Intel Xeon).", "Our DFT code, r²SCAN+rVV10 single point with density of states (6 atoms, 108 k-points, 864-point k-mesh for the density of states): 33 s on 4 vCPUs (Intel Xeon).", "Our DFT code, r²SCAN+rVV10+SOC single point with density of states (6 atoms, 108 k-points, 864-point k-mesh for the density of states): 78 s on 16 vCPUs (Intel Xeon).", "Our DFT code, r²SCAN+rVV10+SOC single point with band energies, 2 runs (6 atoms, 108 k-points): 8 s (with a search for the band edges over many further k-points) and 16 s (bands at 8 k-points) on 16 vCPUs (Intel Xeon).", "Together these used 53 vCPU-minutes."]}}